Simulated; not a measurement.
{"formula": "Pd6GeSb2", "space_group": "P-62m", "property": "optical response and colour of a metal", "method": {"name": "r²SCAN", "program": "dft", "known_error": "In our tests on 21 metals, its reflectance near 633 nm missed the measured one by 4 percentage points in the median, but by 19 to 28 in copper, TiN and AuAl₂, and in an earlier test by 38 in VN."}, "notes": ["The spectrum is that of independent particles, without local fields or spin–orbit coupling. The free electrons' damping isn't calculated, but taken as 0.1 eV. The transitions between bands are smeared by 0.1 eV, and their lifetimes, which would smooth peaks and dips, are left out.", "A reflectance is a flat surface's at normal incidence, and the colour is that of its mirror reflection in daylight. They and ε are means over polarisations. The film is free-standing and has that mean ε, and the sunlight is AM1.5G. The sphere is far smaller than the wavelength, and a value for a range is a mean over photon energy.", "The lowest plasmon is taken as the first energy at which ε₁ rises through zero with an ε₂ under 2, or under 5 if that zero is sharp. The strongest peak of energy loss can lie far higher. Over 8 eV ε₁ often grazes zero, so the plasmon can be many eV wide, and another zero could have counted. Its energy hasn't been tested against measurement."], "structure": {"cell": {"a": 6.996, "c": 3.554}, "sites": [["Pd", "3f", 0.3825, 0, 0], ["Pd", "3g", 0.7453, 0, 0.5], ["Ge", "1a", 0, 0, 0], ["Sb", "2d", "1/3", "2/3", 0.5]], "relaxed_in": "r²SCAN", "starting_structure": "a calculated one from the Alexandria database"}, "values": {"unscreened_plasma_energy_of_free_electrons_eV": 4.26, "least_unscreened_plasma_energy_over_polarisations_eV": 4.17, "polarisation_of_plasmon_and_onset": "none, as they are those of the mean ε", "lowest_plasmon_eV": 15.78, "interband_onset_eV": null, "reflectance_percent": {"450 nm": 51, "550 nm": 60, "633 nm": 62, "650 nm": 61}, "permittivity_at_633_nm": {"ε1": -4.1, "ε2": 28}, "interband_ε2": {"0.5 eV": 31, "0.75 eV": 45, "1 eV": 31, "1.25 eV": 23, "1.5 eV": 22, "2 eV": 26, "3 eV": 11, "5 eV": 6.7}, "plasmonic_quality_−ε1/ε2_at_633_nm": 0.15, "colour_CIELAB": {"L*": 82, "a*": 0, "b*": 8, "C*": 8}, "sunlight_absorbed_by_an_opaque_piece_percent": 41, "daylight_through_a_10_nm_film_percent": 22, "width_of_hyperbolic_range_eV": 0.0, "absorption_of_a_small_sphere_in_water_um2_per_um3": {"400 to 700 nm": 17, "700 to 1350 nm": 5.2}, "mean_interband_ε2_from_800_to_2500_nm": 32}, "ground_state": {"method": "r²SCAN", "program": "dft", "energy_above_hull_meV_per_atom": 8, "magnetic_order": "none"}, "notes_on_the_results": {"notes": ["The free electrons' plasma energy is 4.26 eV (4.2 across c and 4.4 along c). The mean ε₁ first rises through zero at 1.34 eV, but with an ε₂ of 22 that is too damped to count as a plasmon. The lowest zero that is sharp, or has little loss, is the plasmon at 15.78 eV.", "Up to 8 eV, the mean ε₂ of the transitions between bands has a local peak of 30 at 1.8 eV. It is already over 1 at 0.3 eV, the lowest energy that is looked at, so no onset is given. A clear window, in which it stays under 1 just above the plasmon, is looked for only where the plasmon lies under 5 eV.", "The absorption of a small sphere of it in water has no strong, clear peak between 0.5 and 5 eV, but rises to 66 μm² per μm³ by 5 eV. The sphere's plasmon needs ε₁ near −3.5 and a small ε₂.", "From 4.87 eV to 5.50 eV, ε₁ is negative for one polarisation and positive for another, and that is the widest of several such stretches. But to count as hyperbolic it has to be larger in size than ε₂ in both, and no such range is 0.05 eV wide. Within that stretch it comes nearest at 5.37 eV, where ε is −0.59 + 7.2i across c and 0.51 + 6.6i along c."]}, "run_times": {"this_property": ["r²SCAN single point with independent-particle optics (9 atoms, 588 k-points, 155 bands, k·p interpolation between the k-points): 2.1 min on 4 vCPUs (AMD EPYC)."]}}